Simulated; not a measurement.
{"property": "adsorption energy", "adsorbate": "CH2", "adsorbate_name": "methylene", "adsorbate_formula": "CH2", "surface": "bare Cu(111)", "series": ["Adsorption of CHx on bare Cu(111), changing the number of H", "Adsorption of CH2 on the close-packed faces of bare metals, changing the metal", "Adsorption of CH2 on the metals, nitrides and oxides that meet in selective deposition, changing the surface"], "definition": "The energy of the slab with one adsorbate, less those of the relaxed clean slab and the free adsorbate, so that a negative one means binding. It has no zero-point, thermal or spin–orbit term.", "method": "Plane-wave PAW DFT, with a dipole correction and Gaussian smearing of 0.2 eV, extrapolated to none. r²SCAN+rVV10 relaxed the slabs at a cutoff of 570 eV with a shifted 2×2 mesh, and their energies are single points with a shifted 4×4 mesh. rev-vdW-DF2, vdW-DF2 and RPBE each relaxed the lowest structure and its references again, with no search of its own (so a looser form may be lower in it) and with the slab scaled to its own lattice, at 510 eV (570 for vdW-DF2). The free adsorbate is in a box, at Γ with 0.01 eV of smearing. The DFT code's cutoffs are the middle of a smooth edge, and its single points have its search for lower electronic states. The slab's runs have no spin, and that with the adsorbate was tested for a magnetic state.", "slab": "The slab was cut from the bulk crystal, with 4 atomic layers. The lowest 2 are held at the bulk's places. Its cell has 64 Cu, and one adsorbate on one side, which is 1.14 per nm².", "search": "The learned potential PET-MAD with D3 and another learned potential proposed poses from 208 starts and 24 further moves. DFT took a few steps in 7 trials, and went on to relax 2. The search was for the whole molecule, and didn't look for its reactions, whose products may lie much lower. Starts were put in contact, so a barrier may lie between the gas and a structure here.", "known_errors": "Against 21 measured energies of atoms, CH₃, CO and NO on late transition metals, most at a higher coverage than ours, r²SCAN+rVV10 failed our check. It missed them by 0.55 eV on average (23% of their mean), always binding too strongly, and changes between like cases by 0.14 eV (38%). The other methods' errors in the energies were 20% in rev-vdW-DF2, 8% in vdW-DF2 and 8% in RPBE. For CO and NO alone r²SCAN+rVV10's error was 51%, and it put CO on another site on 4 of 5 metals where it is measured on top. Against the RPA on its own structures, on Cu, Ru, Mo and TiN, r²SCAN+rVV10 bound molecules more strongly by 0.42 eV on average (44%, in 38 cases), and atoms and radicals by 0.45 eV (12%, in 17). rev-vdW-DF2 did so by 21% and 13%. In 70 random cases, two searches that were at least as thorough as this one differed by over 0.05 eV in five (by up to 1.2 eV, or about 50%), and in a sixth only one of them found a minimum with the molecule whole. So a lower structure is missed in a few per cent or more. In 25 cases, 1.3 to 2 times the area moved the energy by 0.02 eV on average (1%), and 0.19 at most. On ten metallic faces two more held layers moved CO's and O's energies by 0.06 eV on average (2%), and by 0.13 at most.", "adsorption_energy_eV": {"r²SCAN+rVV10": -3.24, "rev-vdW-DF2": -3.31, "vdW-DF2": -2.64, "RPBE": -2.77}, "agreement": "The 4 functionals agree on the sign. They span 0.67 eV, or 21% of r²SCAN+rVV10's value.", "in_r²SCAN+rVV10": {"geometry": {"about": "A bond here is a distance within 0.4 Å of the sum of two covalent radii, or 0.3 Å with H.", "binding": "Its C is bonded to 3 Cu of the surface, in a hollow with no atom of the next layer beneath it.", "bonds_to_the_surface": {"adsorbate C (which had bonds to 2 H) to surface Cu": {"ang": [1.96, 2.01, 2.04], "bond_index_ICOBI": [0.43, 0.34, 0.23]}}, "height_of_its_lowest_C_over_the_outermost_Cu_ang": 1.41, "its_most_changed_bonds_free_and_adsorbed_ang": {"C–H": [[1.078, 1.107], [1.078, 1.096]]}, "angles_free_and_adsorbed_deg": {"at its bonded C": [[134.1], [104.5]]}, "largest_move_in_the_slab_but_for_H_ang": {"Cu": 0.11}, "shortest_distance_to_its_periodic_images_ang": 8.38}, "parts_of_the_energy_eV": {"straining_the_slab": 0.07, "straining_the_adsorbate": 0.38, "joining_the_two_in_those_shapes": -3.69}, "rVV10's_term_within_the_whole_eV": -0.16, "bader_charges_e": {"net_on_the_adsorbate's_atoms": -0.53, "at_its_closest_bonds_before_and_after": {"adsorbate C (which had bonds to 2 H)": [-0.17, -0.62], "surface Cu": [-0.03, 0.14]}}, "dipole_of_the_free_adsorbate_debye": 0.57, "work_function_clean_and_covered_eV": [4.93, 4.72], "d_band_centre_of_the_clean_site_from_the_fermi_level_eV": {"Cu": -2.6}, "moments_muB": {"free_adsorbate": 2.0, "clean_slab": 0.0, "slab_with_the_adsorbate": 0.0, "of_which_on_the_adsorbate_by_hirshfeld": 0.0}, "vibrations": {"about": "Harmonic and unscaled. The slab is fixed but for atoms bonded to the adsorbate (unless 6.5 or more times as heavy as their partner), so some modes are partly the slab's. The zero-point change is with all of it fixed. The adsorbed list has only modes with over 12% of their kinetic energy on the adsorbate. Modes against the surface are rough, and those under 100 cm⁻¹ aren't listed.", "free_per_cm": [3366, 3133, 1058], "adsorbed_per_cm": [3027, 2905, 1331, 650, 509, 422, 360, 287, 215, 195, 136, 135], "change_of_zero_point_energy_on_adsorption_eV": 0.12}, "other_relaxed_structures": [{"binding": "Its C is bonded to 3 Cu of the surface, in a hollow with an atom of the next layer beneath it.", "closest_bonds": ["adsorbate C (which had bonds to 2 H) to surface Cu, 1.96 Å", "adsorbate C (which had bonds to 2 H) to surface Cu, 2.03 Å"], "energy_from_the_same_zero_eV": -3.21}], "structure": {"about": "In Å, from the slab's nearest atom, with z along the outward normal.", "cell_ang": [[10.07, 0.0, 0.0], [-5.035, 8.721, 0.0], [0.0, 0.0, 23.0]], "adsorbate": ["C 0.05 1.44 1.33", "H 0.86 1.37 2.06", "H -0.84 1.71 1.92"], "nearest_atoms_of_the_slab": ["Cu 0.00 0.00 0.00", "Cu 1.27 2.28 -0.03", "Cu -1.24 2.26 -0.03", "Cu 2.56 0.03 -0.12", "Cu -2.52 0.02 -0.11", "Cu 0.02 4.44 -0.10", "Cu -3.77 2.23 -0.11", "Cu 1.28 0.77 -2.12", "Cu -1.23 0.77 -2.12", "Cu 3.80 2.23 -0.11", "Cu -2.51 4.42 -0.10", "Cu 0.03 2.95 -2.13"]}}, "as_the_other_functionals_relaxed_it": {"rev-vdW-DF2": {"lattice_longer_by_percent": 1.3, "bond_from_its_C_to_Cu_ang": 1.98}, "vdW-DF2": {"lattice_longer_by_percent": 5.4, "bond_from_its_C_to_Cu_ang": 2.03}, "RPBE": {"lattice_longer_by_percent": 3.2, "bond_from_its_C_to_Cu_ang": 2.0}}, "orbital_levels_from_the_vacuum_eV": {"about": "An empty level within 1.2 eV of the vacuum is left out.", "r²SCAN+rVV10": {"free_adsorbate": {"highest_filled": -6.16, "lowest_empty": -2.29}}}, "runs_below": "They are those on the slab with its adsorbate, and any that ran out of memory. The references' had like inputs, and are left out with their warnings. The first steps were stopped after six on purpose, which the DFT code can call a failure.", "run_times": ["relaxations with a learned potential, and not DFT (67 atoms): 13 s on one shared H100.", "search for poses with the learned potential PET-MAD-S 1.6.0 and D3 (67 atoms): 430 s on 16 vCPUs (AMD EPYC).", "r²SCAN+rVV10 first steps from several poses in the DFT code, 2 runs (67 atoms): 543 to 657 s each on 8 vCPUs (AMD EPYC).", "r²SCAN+rVV10 forces at displaced structures, for vibrations, in the DFT code (67 atoms): 1,977 s on 8 vCPUs (AMD EPYC).", "r²SCAN+rVV10 single point (67 atoms): 1,021 s on 16 vCPUs (AMD EPYC).", "r²SCAN+rVV10 single point (67 atoms): 606 s on 8 vCPUs (AMD EPYC).", "rev-vdW-DF2 relaxation (67 atoms): 133 s on 8 vCPUs (AMD EPYC).", "rev-vdW-DF2 single point (67 atoms): 137 s on 8 vCPUs (AMD EPYC).", "vdW-DF2 relaxation (67 atoms): 222 s on 8 vCPUs (AMD EPYC).", "vdW-DF2 single point (67 atoms): 89 s on 16 vCPUs (AMD EPYC).", "RPBE relaxation (67 atoms): 106 s on 8 vCPUs (AMD EPYC).", "RPBE single point (67 atoms): 82 s on 16 vCPUs (AMD EPYC)."]}